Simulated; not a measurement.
{"material": "amorphous Al₈₇Si₁₃ oxide", "nominal_atomic_percent": {"Al": 33.92, "O": 61.01, "Si": 5.07}, "how_its_cells_were_made": "The learned potential PET-MAD-S 1.6 cooled 6 melts of about 100 atoms (starting temperature 3000 to 3500 K) at 66 to 77 K/ps, with its pressure corrected to DFT's, to 45% of their starting temperature, and then to 300 K in a few ps. VASP, in r²SCAN+rVV10 without spin, then relaxed each glass's atoms and volume at 0 K. Springs kept the hot anions from pairing. So fast a quench leaves more disorder than a real glass has, and the composition may really crystallise or unmix.", "cell": "Number 6 of 6. One cell's values scatter about the glass's.", "atoms_in_the_cell": {"Al": 34, "O": 61, "Si": 5}, "structure": {"method": "A learned potential's quench, last relaxed in r²SCAN+rVV10 by our DFT code.", "cubic_cell_side_angstrom": 10.352, "positions_angstrom": {"Al": [[8.34, 9.01, 5.5], [0.83, 2.85, 10.23], [3.9, 7.59, 9.46], [2.94, 0.85, 1.07], [10.11, 4.42, 5.22], [2.79, 5.42, 4.09], [3.44, 3.4, 1.82], [1.64, 3.11, 7.6], [1.59, 0.17, 9.27], [8.64, 1.19, 1.11], [6.21, 8.12, 7.61], [5.9, 1.6, 2.45], [6.67, 2.97, 9.95], [7.11, 8.95, 10.14], [7.5, 5.31, 1.66], [4.03, 2.65, 4.9], [5.12, 9.03, 1.71], [1.87, 8.79, 1.21], [7.78, 6.14, 6.36], [0.42, 10.1, 6.62], [1.17, 2.0, 4.63], [0.33, 7.0, 5.68], [0.95, 7.69, 8.81], [8.68, 1.55, 5.92], [4.86, 2.66, 7.87], [4.94, 0.18, 9.03], [7.22, 3.8, 4.26], [5.23, 5.24, 6.13], [3.95, 4.62, 9.33], [4.48, 7.85, 4.71], [9.9, 3.72, 2.31], [10.19, 5.25, 8.23], [6.95, 5.62, 8.92], [5.63, 0.16, 5.84]], "O": [[0.72, 9.36, 8.26], [10.28, 6.61, 9.78], [2.11, 10.35, 6.26], [6.09, 10.23, 2.89], [6.94, 9.87, 8.38], [1.0, 1.76, 8.74], [6.73, 5.22, 5.17], [7.89, 2.17, 8.85], [2.12, 2.53, 1.03], [5.1, 7.76, 3.06], [3.32, 3.74, 3.62], [6.92, 7.41, 9.27], [10.13, 8.71, 5.66], [5.35, 1.93, 9.45], [3.01, 8.72, 4.49], [5.47, 8.75, 5.88], [0.31, 3.35, 3.86], [3.19, 6.13, 2.58], [3.6, 6.13, 8.65], [5.69, 4.21, 8.7], [7.07, 2.06, 1.19], [2.27, 8.12, 9.92], [9.25, 5.97, 5.38], [3.27, 0.46, 9.62], [0.46, 4.96, 1.52], [2.33, 2.67, 5.82], [5.07, 0.98, 7.27], [5.92, 5.45, 2.33], [7.9, 8.46, 3.96], [2.02, 0.81, 3.69], [0.68, 6.69, 7.4], [0.28, 4.01, 6.84], [8.46, 3.19, 5.38], [3.38, 9.55, 1.76], [8.57, 10.32, 10.12], [7.42, 0.32, 5.54], [1.24, 5.74, 4.81], [4.28, 1.82, 1.87], [4.05, 6.15, 5.19], [8.42, 5.37, 7.9], [4.69, 8.74, 8.41], [4.07, 4.52, 0.69], [4.87, 3.52, 6.22], [9.81, 2.5, 1.0], [8.73, 6.49, 1.56], [8.25, 4.13, 2.82], [7.36, 4.62, 0.05], [6.06, 6.28, 7.28], [9.16, 0.51, 7.39], [5.63, 9.87, 0.21], [1.23, 0.02, 0.67], [3.26, 3.33, 8.32], [7.19, 8.52, 1.48], [0.73, 7.65, 1.78], [8.67, 0.24, 2.55], [4.69, 7.37, 0.71], [5.93, 2.65, 3.89], [7.8, 7.9, 6.7], [4.26, 0.8, 4.84], [10.26, 1.08, 5.4], [0.9, 4.21, 9.16]], "Si": [[7.58, 9.42, 2.75], [4.68, 6.43, 2.07], [10.25, 6.44, 1.11], [8.14, 0.61, 8.65], [2.81, 10.27, 4.81]]}}, "density": {"method": "The volume that VASP's r²SCAN+rVV10 gave after the learned potential's quench.", "known_error": "It was 4% from the measured density (root mean square) in 45 oxide glasses and dense films.", "g_per_cm3": 3.04}, "thermal_conductivity": {"method": "Calculated by the harmonic theory of Allen and Feldman, in r²SCAN+rVV10 without spin, by our plane-wave PAW DFT code. That relaxed the cell's atoms again at its volume, to 0.003 eV/Å, and found its force constants by perturbation theory, at 500 eV and Γ. They were interpolated to 4×4×4 wavevectors, with the long-ranged forces of the Born charges. A mode's diffusivity sums its couplings to the others by the heat flux, and we gave that sum's delta function a Gaussian's standard deviation of 1.5 meV, which is four spacings of the lower half of the modes. The modes have Bose–Einstein statistics, and the structure is frozen at every temperature. Anharmonicity, the long free paths of sound waves, any electrons' heat and a film's interfaces are left out.", "known_error": "It usually reads low, and it failed its check on films. For about 55 bulk oxide glasses at room temperature, it gave a median 0.8 of the measured value, and 0.65 to 1.1 for eight in ten. About a quarter of those were measured as diffusivities, which we multiplied by our own heat capacities. For 19 oxide and nitride films the median was 0.8 too, but that range was 0.5 to 1.6, and it predicted the changes between one laboratory's films no better than assuming none. In–Zn and In–Ga–Zn oxides read 0.45 to 0.75, and no oxide of Hf or Zr could be checked. Other temperatures are nearly unchecked, and the cold values can be much lower still, as Si₃N₄'s was at 100 K.", "cautions": ["Some of these results are doubtful; see the notes after them."], "at_300_k_w_per_m_k": 1.3, "along_x_y_and_z_at_300_k_w_per_m_k": [1.24, 1.48, 1.19], "by_temperature_w_per_m_k": {"100 K": 0.492, "150 K": 0.786, "200 K": 1.01, "250 K": 1.18, "300 K": 1.3, "400 K": 1.47, "500 K": 1.56, "600 K": 1.62}, "notes_on_the_results": {"cautions": ["In this cell, halving or doubling the Gaussian changes the value at 100 K by 11%."]}}, "dielectric_response": {"method": "Perturbation theory in r²SCAN+rVV10 by our DFT code, on a shifted 2×2×2 mesh, with the ions' part from the harmonic modes at Γ. One soft mode can dominate that part in a cell.", "known_error": "These weren't themselves checked against measurements. In 356 oxide cells both constants were a median 2% above those of a method in VASP, whose static constant erred by about 25% against measured oxides. That one was 1.6 to 1.8 times too high for five of nine films with much La or Zr, and only 0.4 to 0.6 of the four highest measured constants, those of Nb₂O₅, SrTa₂O₆, LaLuO₃ and a bismuth borate.", "electronic_dielectric_constant": 2.72, "static_dielectric_constant": 7.55, "mean_born_charges_e": {"Al": 2.74, "O": -1.78, "Si": 3.1}}, "run_times": ["r²SCAN+rVV10 relaxation, perturbation theory with a field and Allen–Feldman sums in our DFT code (100 atoms): 297 s on 16 vCPUs (AMD EPYC)."]}